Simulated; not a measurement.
{"formula": "Gd2Ni2In", "space_group": "Cmmm", "property": "surface energy and work function", "of": {"face": "(0 1 0)", "terminations": ["In, with Gd at 1.96 Å beneath it as cut", "Gd, with Ni at 0.89 Å beneath it as cut"]}, "method": {"name": "r²SCAN on a slab", "program": "dft", "known_error": "In our r²SCAN tests on four faces of Fe and Ni, work functions were 0.25 to 1.0 eV too low, and Fe's mean surface energy matched measurement; other magnets' are untested."}, "notes": ["The slab was started in the crystal's magnetic order, and no other was tried at the face.", "The surface stress is rough: in our test on one face of a metal, it went from 0.8 to 1.9 N/m with the mesh and the thickness.", "The moments are sizes, for each element's outermost atoms, however deep those lie. Each is within a sphere whose radius is about 0.4 of its atom's shortest bond, so a change in that bond at the face changes the value by that alone.", "The cut breaks 27.5 Gd–In (3.33 Å) and 6.9 Ni–In (2.84 Å) bonds per nm², for the two new faces together.", "The slab's two sides differ, so its energy and stress are their means, and any pair of numbers is in the order of the terminations.", "The slab is bare and stoichiometric. A learned potential (PET-OMat, with Tb for Gd) chose its cut and starting positions, from which r²SCAN relaxed it, with its middle held. A reconstruction may have been missed, and no other thickness was tried.", "The remaining notes are on the crystal's structure and ground state.", "r²SCAN can choose the wrong magnetic order in a metal."], "caution": "The crystal's structure or ground state is in some doubt; see the notes after the results.", "values": {"mean_surface_energy_J_per_m2": 1.19, "work_function_eV": [4.18, 2.71], "mean_tensile_surface_stress_averaged_over_directions_N_per_m": 0.7, "outer_atoms_move_out_from_slab_middle_A": [{"In": -0.09}, {"Gd": -0.05}], "moment_within_spheres_of_topmost_atoms_μB": [{"Gd": 7.09}, {"Gd": 7.09}], "their_moment_within_spheres_in_the_crystal_μB": [{"Gd": 7.09}, {"Gd": 7.09}]}, "structure": {"cell": {"a": 3.902, "b": 14.232, "c": 3.727}, "sites": [["Gd", "4i", 0, 0.1375, 0], ["Ni", "4j", 0, 0.3004, 0.5], ["In", "2c", 0.5, 0, 0.5]], "relaxed_in": "r²SCAN", "starting_structure": "a calculated one from the Materials Project", "slab": {"atoms": 20, "thickness_A": 14.2, "surface_cell": {"a": 3.9, "b": 7.45, "gamma": 90.0}}}, "ground_state": {"method": "r²SCAN", "program": "dft", "energy_above_hull_meV_per_atom": 0, "magnetic_order": "antiferromagnetic"}, "notes_on_the_results": {"notes": ["Another cut of this face gives 1.18 J/m².", "The remaining notes are on the crystal's structure and ground state.", "Learned potentials relaxed some other structures of this formula and put them higher, and DFT didn't calculate them, so one may still be lower."]}, "run_times": {"this_property": ["The learned potential PET-OMat, first guess at the structure, which DFT may not use (10 atoms): 10 s on 4 vCPUs (AMD EPYC).", "The learned potential PET-OMat, screening and relaxations of candidate slabs, 3 runs (at most 96 atoms): from 38 s (1 face) to 1.7 min (12 faces) on 16 vCPUs, summing to 3.2 min.", "r²SCAN relaxation in a fixed cell (20 atoms, 50 k-points, spin-polarised, cell with vacuum, 5 steps): 6.4 min on 4 vCPUs (Intel Xeon 6975P-C).", "r²SCAN relaxation in a fixed cell, 5 runs (spin-polarised, cell with vacuum, 5 steps): from 68 s (40 atoms, 30 k-points) to 11 min (60 atoms, 15 k-points) on 16 vCPUs, summing to 24 min.", "r²SCAN single point, 9 runs (spin-polarised): from 72 s (20 atoms, 112 k-points, cell with vacuum) to 11 min (60 atoms, 32 k-points, cell with vacuum) on 16 vCPUs, summing to 36 min.", "r²SCAN single point, 2 runs (spin-polarised): 9 s (40 atoms, 56 k-points, cell with vacuum) and 11 s (20 atoms, 560 k-points) on one H100 GPU.", "Together these used 17 vCPU-hours and 20 s of an H100.", "These runs were for 6 cuts of its faces together."]}}